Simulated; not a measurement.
{"material": "amorphous SiO₂/largely crystalline HfO₂ with an oxide layer of 50% Dy and 50% Nd", "family": "dipole layers between amorphous silica and largely crystalline hafnia", "design": {"dopant": "Dy", "codopant": "Nd", "share": 50}, "added_cations_1e14_per_cm2": {"Dy": 3.63, "Nd": 3.63}, "method": "Learned potentials made this structure. NEP89 quenched the two films, and PET-MAD relaxed them, and then, with every mass set to 25 u, melted the middle of the stack at 5000 K, held it at 3200 K for 4.5 ps, cooled it to 1400 K in 9 ps and then to 100 K, and relaxed it. r²SCAN in our DFT code at 500 eV (PAW, Γ point, dipole correction) then relaxed it for up to 12 steps, towards 0.12 eV/Å. Atoms tagged 0 stayed where the potentials put them, and those tagged 2 moved as one body. The undoped stacks' and crystalline oxides' values were calculated beforehand in our DFT code, with the same PAW files. A threshold shift is the vacuum step of a blank, which is the same stack with a layer of HfO₂, less this stack's. The learned potential is poor for open 4f shells, so it melted Y in place of Dy, and only the DFT relaxation tells the two apart. There Dy is trivalent, with its 4f electrons held in the core, so their levels are left out of the gap. The learned potential is poor for open 4f shells, so it melted La in place of Nd, and only the DFT relaxation tells the two apart. There Nd is trivalent, with its 4f electrons held in the core, so their levels are left out of the gap.", "check_against_measurements": "This method missed its check: for six elements, differences between mean shifts were 0.32 V off, where 0.25 was allowed and predicting no change gives 0.44. That supports a large change's direction, and not its size. The other quantities are unchecked. Measured with Dy alone, in other stacks: about −0.25 V from a 1 nm cap, of which an unknown share reached the interface (Van Elshocht et al., Journal of Vacuum Science and Technology B 27, 209, 2009). No measured shift was compared for Nd.", "limits": "There is no silicon channel, gate metal or fixed charge, and the layer was put at the interface by hand. The potentials have no explicit long-range electrostatics. PET-MAD's energies favour large dipoles more than r²SCAN's do, so it probably exaggerates differences between layers. The slab's free faces can set its gap. The melt's height is fixed by an assumed volume for each oxide, which the added thickness mostly repeats.", "note": "This is one small glass. Its step scatters from glass to glass by 0.6 to 1.2 V, depending on the layer, so only the mean of many is a prediction. A state's shares are as our DFT code divides it among the atoms, and another division would give other shares.", "caution": "Some of these results are doubtful; see the notes after them.", "zero_of_the_shifts": "The blank only adds HfO₂ to HfO₂, which should shift nothing, yet its vacuum step lies 0.26 ± 0.05 V from that of the stack with no layer, for an unknown cause. So the zero of these shifts is unsure by about that much, and those from the blank were mostly more negative than the measured ones.", "threshold_shift_of_all_cells_V": {"mean": -0.592, "standard_error": 0.069, "cells": 128, "mean_from_the_stack_with_no_layer": -0.327}, "r2SCAN": {"vacuum_step_hafnia_less_silica_eV": -1.053, "slab_gap_eV": 4.312, "highest_filled_state_shares": {"O": 0.95, "Si": 0.0, "Hf": 0.04, "Nd": 0.01, "Dy": 0.0}, "lowest_empty_state_shares": {"O": 0.5, "Si": 0.02, "Hf": 0.26, "Nd": 0.18, "Dy": 0.04}, "threshold_shift_V": -0.33, "largest_force_left_eV_per_angstrom": 0.211, "dopants": {"Dy": {"effective_coordination_number": 5.2, "oxygen_bond_angstrom": 2.246, "share_of_its_oxygens_on_Si": 0.45, "share_of_its_oxygens_on_Hf": 0.55}, "Nd": {"effective_coordination_number": 6.0, "oxygen_bond_angstrom": 2.412, "share_of_its_oxygens_on_Si": 0.24, "share_of_its_oxygens_on_Hf": 0.76}}, "Si_O_Si_bridges": 44, "oxygens_on_one_Si": 8, "O_O_bonds": 0}, "structure_from_the_learned_potentials": {"cell_angstrom": [10.5, 10.5, 30.0], "elements": "O O O O O O O O Si O Si O O O Si O Si O O Si O Si O O Si Si Si O O O Si O O O Si O Si O O O Si O O O O O O O O Si Si Si Si O Si O O O O Si O O Si O Si O Si O O O Si Si Hf O O Hf Hf O O O O Hf O O O O O Hf O Hf O O O O Hf O O Hf O Hf O Hf O O O O O O Hf O O O O Hf Hf Hf O Hf O O Hf O O O Hf O Hf O O O Hf Hf O O Hf O Hf O O O Hf O Hf O O Nd O O Nd O O Dy Dy O Dy O O O O Dy O Nd Nd O", "tags": "00101010110110110010100000011110010101010110100010100010111100111010101121212222121221211112112121121212221122221211212211212212212211211112121111111111111111111111", "positions_angstrom": [[5.346, 7.885, 5.819], [6.791, 5.822, 6.22], [7.818, 9.608, 10.691], [0.037, 2.566, 7.035], [2.299, 7.601, 15.454], [3.437, 4.273, 8.454], [8.763, 6.456, 11.992], [1.665, 0.792, 6.066], [3.754, 2.844, 12.079], [0.181, 3.182, 11.987], [1.586, 2.216, 6.829], [7.376, 4.941, 10.347], [1.622, 9.832, 10.38], [2.336, 8.826, 7.565], [8.079, 0.472, 9.832], [1.748, 3.694, 10.133], [7.77, 0.373, 6.667], [4.191, 5.452, 6.195], [6.355, 5.736, 12.676], [1.474, 7.513, 8.041], [8.156, 3.948, 12.723], [8.383, 5.905, 6.489], [7.542, 0.557, 8.263], [5.347, 9.317, 8.015], [9.937, 8.491, 6.279], [5.214, 8.133, 9.13], [2.143, 9.734, 6.204], [0.825, 5.781, 11.779], [5.637, 10.346, 11.79], [3.876, 8.612, 9.859], [0.146, 10.01, 11.014], [5.153, 6.782, 8.214], [8.458, 3.424, 8.354], [0.305, 2.222, 14.295], [2.932, 2.97, 9.269], [5.233, 2.33, 12.597], [5.375, 6.476, 6.617], [0.234, 7.126, 13.786], [8.534, 5.994, 8.114], [2.484, 1.977, 12.718], [9.028, 3.075, 6.856], [7.28, 1.597, 10.739], [9.934, 4.789, 9.948], [8.937, 9.77, 6.368], [6.717, 8.349, 12.962], [9.098, 7.178, 5.742], [3.725, 9.862, 5.763], [1.899, 6.135, 7.262], [9.722, 0.369, 9.932], [8.52, 4.809, 9.224], [6.549, 9.027, 11.496], [2.922, 4.879, 7.023], [5.168, 9.394, 6.387], [10.449, 7.977, 7.733], [10.238, 7.056, 12.292], [0.84, 8.941, 5.5], [6.151, 7.881, 10.411], [0.253, 0.509, 12.31], [10.225, 8.499, 11.488], [6.17, 7.012, 13.692], [6.382, 10.398, 5.954], [2.355, 1.893, 8.215], [2.46, 8.426, 10.564], [3.9, 2.495, 10.467], [6.413, 1.261, 12.126], [8.192, 1.866, 6.159], [0.85, 1.928, 12.772], [2.261, 3.598, 6.231], [1.699, 7.304, 9.613], [8.988, 4.465, 6.004], [0.58, 4.38, 10.964], [7.708, 5.234, 11.917], [4.027, 2.341, 24.075], [6.855, 9.356, 18.97], [2.738, 4.094, 24.445], [0.386, 4.011, 18.892], [1.361, 4.093, 22.975], [0.239, 9.343, 22.679], [8.019, 5.836, 22.485], [8.014, 9.338, 22.484], [7.132, 2.511, 18.85], [4.024, 9.341, 24.076], [9.218, 7.382, 20.014], [5.492, 5.842, 22.677], [5.178, 7.591, 24.496], [6.817, 4.175, 20.85], [2.765, 9.341, 22.492], [4.16, 0.932, 16.901], [6.995, 6.728, 15.083], [2.17, 9.318, 16.403], [1.721, 0.808, 20.626], [7.983, 7.59, 24.437], [4.771, 5.783, 16.817], [4.707, 0.491, 20.59], [1.361, 7.594, 22.977], [2.016, 7.882, 17.986], [2.733, 0.591, 24.447], [6.176, 0.789, 19.127], [1.754, 7.422, 20.813], [4.029, 5.841, 24.073], [9.898, 9.82, 19.545], [6.612, 4.093, 22.97], [7.486, 0.678, 20.75], [10.424, 7.594, 24.5], [5.18, 4.092, 24.498], [2.735, 7.594, 24.448], [6.814, 7.602, 20.918], [1.362, 4.08, 20.738], [9.272, 9.341, 24.068], [2.769, 5.845, 22.492], [0.242, 2.344, 22.679], [5.488, 9.344, 22.68], [2.123, 5.103, 18.444], [9.274, 2.342, 24.069], [0.698, 0.685, 18.742], [3.393, 1.976, 20.489], [5.175, 0.593, 24.5], [2.867, 6.248, 16.886], [7.982, 0.594, 24.433], [10.422, 0.592, 24.497], [8.279, 5.734, 16.631], [8.586, 7.706, 16.949], [7.985, 4.095, 24.446], [4.178, 9.246, 16.801], [6.605, 0.593, 22.968], [8.016, 2.35, 22.485], [8.208, 9.148, 20.427], [0.244, 5.844, 22.684], [10.426, 4.091, 24.499], [9.958, 2.161, 19.447], [1.359, 0.593, 22.975], [9.274, 5.84, 24.071], [4.464, 2.033, 18.638], [2.622, 0.621, 15.583], [6.608, 7.593, 22.967], [1.164, 2.509, 17.671], [2.758, 5.645, 20.391], [3.982, 3.922, 20.443], [4.188, 6.678, 19.513], [2.767, 2.339, 22.493], [7.863, 5.949, 20.34], [5.489, 2.344, 22.679], [8.3, 2.698, 20.427], [9.273, 4.492, 20.094], [4.629, 6.844, 14.102], [6.324, 8.484, 16.832], [2.474, 4.923, 15.418], [0.375, 9.912, 17.149], [3.344, 8.865, 19.974], [4.202, 2.749, 16.002], [2.672, 0.148, 18.281], [8.568, 2.676, 14.262], [2.402, 6.459, 13.512], [7.599, 4.034, 15.712], [10.305, 7.964, 18.217], [2.602, 7.969, 12.064], [7.256, 5.733, 18.358], [10.028, 5.292, 17.493], [3.592, 4.301, 12.754], [1.961, 2.792, 15.64], [6.091, 0.451, 17.095], [5.353, 4.3, 18.601], [5.157, 4.431, 14.708], [7.378, 1.18, 13.404]]}, "structure_after_r2SCAN": {"cell_angstrom": [10.5, 10.5, 30.0], "elements": "O O O O O O O O Si O Si O O O Si O Si O O Si O Si O O Si Si Si O O O Si O O O Si O Si O O O Si O O O O O O O O Si Si Si Si O Si O O O O Si O O Si O Si O Si O O O Si Si Hf O O Hf Hf O O O O Hf O O O O O Hf O Hf O O O O Hf O O Hf O Hf O Hf O O O O O O Hf O O O O Hf Hf Hf O Hf O O Hf O O O Hf O Hf O O O Hf Hf O O Hf O Hf O O O Hf O Hf O O Nd O O Nd O O Dy Dy O Dy O O O O Dy O Nd Nd O", "tags": "00101010110110110010100000011110010101010110100010100010111100111010101121212222121221211112112121121212221122221211212211212212212211211112121111111111111111111111", "positions_angstrom": [[5.346, 7.885, 5.819], [6.791, 5.822, 6.22], [7.915, 9.655, 10.74], [0.037, 2.566, 7.035], [2.526, 7.485, 15.332], [3.437, 4.273, 8.454], [8.828, 6.423, 11.902], [1.665, 0.792, 6.066], [3.911, 2.898, 11.955], [0.156, 3.175, 12.108], [1.586, 2.216, 6.829], [7.322, 5.002, 10.268], [1.674, 9.746, 10.441], [2.336, 8.826, 7.565], [8.188, 0.47, 9.798], [1.73, 3.576, 10.195], [7.77, 0.373, 6.667], [4.191, 5.452, 6.195], [6.322, 6.054, 12.47], [1.474, 7.513, 8.041], [7.822, 4.037, 12.699], [8.383, 5.905, 6.489], [7.542, 0.557, 8.263], [5.347, 9.317, 8.015], [9.937, 8.491, 6.279], [5.214, 8.133, 9.13], [2.143, 9.734, 6.204], [0.89, 5.733, 11.739], [5.712, 10.508, 11.661], [3.878, 8.536, 9.885], [0.2, 9.948, 11.05], [5.153, 6.782, 8.214], [8.458, 3.424, 8.354], [0.649, 2.147, 14.31], [2.932, 2.97, 9.269], [5.415, 2.459, 12.424], [5.375, 6.476, 6.617], [0.177, 6.723, 13.885], [8.534, 5.994, 8.114], [2.637, 2.006, 12.586], [9.028, 3.075, 6.856], [7.498, 1.666, 10.691], [9.906, 4.704, 9.996], [8.937, 9.77, 6.368], [6.65, 8.562, 12.98], [9.098, 7.178, 5.742], [3.725, 9.862, 5.763], [1.899, 6.135, 7.262], [9.825, 0.275, 9.892], [8.52, 4.809, 9.224], [6.569, 9.143, 11.463], [2.922, 4.879, 7.023], [5.168, 9.394, 6.387], [10.449, 7.977, 7.733], [10.298, 6.945, 12.35], [0.84, 8.941, 5.5], [6.208, 7.988, 10.381], [0.33, 0.53, 12.279], [10.313, 8.473, 11.693], [6.256, 7.158, 13.701], [6.382, 10.398, 5.954], [2.355, 1.893, 8.215], [2.478, 8.325, 10.607], [3.994, 2.503, 10.365], [6.578, 1.362, 12.044], [8.192, 1.866, 6.159], [1.024, 1.896, 12.754], [2.261, 3.598, 6.231], [1.678, 7.271, 9.614], [8.988, 4.465, 6.004], [0.575, 4.326, 10.989], [7.63, 5.354, 11.819], [5.182, 2.216, 23.547], [7.792, 9.347, 18.364], [3.893, 3.969, 23.917], [1.358, 3.918, 18.363], [2.516, 3.968, 22.448], [1.394, 9.218, 22.151], [9.174, 5.711, 21.957], [9.168, 9.213, 21.956], [8.135, 2.437, 18.364], [5.179, 9.216, 23.548], [10.295, 7.299, 19.419], [6.647, 5.717, 22.15], [6.333, 7.466, 23.969], [7.934, 4.076, 20.343], [3.92, 9.216, 21.965], [5.109, 0.938, 16.3], [7.387, 6.882, 14.837], [3.203, 9.276, 15.957], [2.731, 0.651, 20.138], [9.138, 7.465, 23.909], [5.504, 5.25, 16.439], [5.611, 0.504, 20.018], [2.516, 7.469, 22.449], [3.262, 8.011, 17.631], [3.888, 0.466, 23.919], [7.097, 0.775, 18.615], [2.862, 7.364, 20.35], [5.184, 5.716, 23.545], [10.898, 9.704, 19.029], [7.768, 3.968, 22.442], [8.435, 0.562, 20.238], [11.579, 7.469, 23.973], [6.335, 3.967, 23.97], [3.89, 7.469, 23.921], [7.908, 7.484, 20.379], [2.548, 3.809, 20.159], [10.427, 9.216, 23.54], [3.924, 5.72, 21.964], [1.397, 2.219, 22.151], [6.643, 9.218, 22.152], [2.719, 5.427, 18.068], [10.429, 2.217, 23.541], [1.734, 0.569, 18.311], [4.285, 2.038, 19.843], [6.33, 0.468, 23.972], [3.803, 6.222, 16.522], [9.137, 0.469, 23.905], [11.577, 0.467, 23.969], [9.179, 5.751, 16.134], [9.585, 7.689, 16.486], [9.14, 3.97, 23.918], [5.297, 9.303, 15.947], [7.76, 0.468, 22.44], [9.171, 2.225, 21.957], [9.185, 9.05, 19.836], [1.4, 5.719, 22.156], [11.582, 3.966, 23.971], [10.892, 2.024, 18.774], [2.514, 0.468, 22.447], [10.429, 5.715, 23.543], [5.448, 2.062, 18.046], [3.415, 0.581, 15.114], [7.763, 7.468, 22.439], [2.432, 2.435, 17.403], [3.776, 5.584, 19.871], [5.063, 3.895, 19.935], [5.178, 6.527, 18.909], [3.922, 2.214, 21.966], [9.018, 5.848, 19.829], [6.644, 2.218, 22.152], [9.339, 2.563, 19.906], [10.4, 4.337, 19.7], [4.807, 6.766, 14.289], [7.647, 8.948, 16.071], [3.014, 4.844, 15.28], [1.404, 9.862, 16.705], [4.426, 8.834, 19.506], [4.904, 2.622, 15.313], [3.771, 0.062, 17.754], [8.933, 2.735, 13.976], [2.532, 6.229, 13.51], [8.151, 4.106, 15.412], [11.447, 7.869, 17.652], [2.629, 7.841, 12.1], [8.312, 5.68, 17.924], [10.799, 4.912, 16.882], [3.71, 4.344, 12.599], [2.675, 2.685, 15.236], [7.111, 0.659, 16.526], [6.492, 4.254, 18.188], [5.821, 4.369, 14.344], [7.513, 1.25, 13.35]]}, "notes_on_the_results": {"known_limit": "Where our DFT code holds a lanthanide's 4f shell in the core, it uses pslibrary's PAW files with an added f projector. That projector was set by agreement with VASP, so a repeat in VASP isn't wholly independent. "}, "run_times": ["melt and quench of 2 cells with the learned potential PET-MAD, 64 runs (164 atoms): 3,372 to 6,911 s each on 4 vCPUs (AMD EPYC).", "r²SCAN relaxation in our DFT code, 128 runs (164 atoms): 130 to 1,704 s each on 16 vCPUs (AMD EPYC, Intel Xeon).", "HSE06 single point in our DFT code, 4 runs (164 atoms): 450 to 790 s each on 16 vCPUs (AMD EPYC)."]}